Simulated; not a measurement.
{"formula": "YAg2Al", "space_group": "Fm-3m", "property": "Bader charges", "method": {"name": "r²SCAN, with Bader's analysis of the density", "program": "our DFT code", "known_error": "In our tests on over 100 crystals, our DFT code's and VASP's mean charges of an element differed by 0.01 e in the median, and by about 0.3 e at most, in perchlorates, where our DFT code's match a calculation with all the electrons."}, "notes": ["A Bader charge is not an oxidation state: in a salt it's usually smaller, and in an alloy it also counts how the atoms share the space.", "Our own script averages the atoms' charges, and gives any maximum of the density on a bond between two like atoms of a non-metal or metalloid to those atoms.", "Electrons between the atoms, as in an electride, count as an atom's unless the density has a maximum there."], "values": {"mean_charges_e": {"Y": 1.65, "Ag": -1.0, "Al": 0.35}, "mean_basin_volumes_Å3": {"Y": 14.9, "Ag": 23.4, "Al": 17.0}}, "structure": {"cell": {"a": 6.8}, "sites": [["Y", "4a", 0, 0, 0], ["Ag", "8c", 0.25, 0.25, 0.25], ["Al", "4b", 0.5, 0.5, 0.5]], "relaxed_in": "r²SCAN", "starting_structure": "a calculated one from the Alexandria database"}, "ground_state": {"method": "r²SCAN", "program": "our DFT code", "energy_above_hull_meV_per_atom": 51, "magnetic_order": "none"}, "run_times": {"this_property": ["Our DFT code, r²SCAN single point with Bader charges (4 atoms, 14×14×14 k-mesh): 7 s on 4 vCPUs (AMD EPYC)."]}}